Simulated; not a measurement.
{"formula": "CrBr3", "space_group": "R-3", "property": "relaxed structure and ground state", "method": {"name": "rVV10", "program": "VASP 6.6.1", "in_general": "The crystal is relaxed with density functional theory in VASP, a plane-wave PAW code, using rVV10, a nonlocal van der Waals functional, with spin. DFT starts from a learned potential's guess (PET-MAD or PET-OMat) where that lies near the starting structure, and from the starting structure too where the guess goes far. A few collinear magnetic orders are tried wherever a moment survives, and the relaxation keeps the starting symmetry unless such an order lowers it. All this is at 0 K, for perfectly ordered crystals, without zero-point energy, spin–orbit coupling or a Hubbard U. VASP gives the energies, forces and stresses, and our own optimiser moves the atoms and the cell, with the stress corrected for the finite cutoff.", "caveats": ["This functional's exchange is a GGA's, which makes a magnetic insulator's gap far too narrow, or closes it. In our test rev-vdW-DF2 gave NiCl₂ 1.0 eV, where HSE06 gave 4.2.", "It is sometimes given in P3, a subgroup of this structure's R-3."]}, "notes": ["This functional's exchange is a GGA's, which makes a magnetic insulator's gap far too narrow, or closes it. In our test rev-vdW-DF2 gave NiCl₂ 1.0 eV, where HSE06 gave 4.2."], "caution": "Some of these results are doubtful; see the notes after them.", "values": {"volume_Å3_per_atom": 26.88, "density_g_per_cm3": 4.51, "formation_energy_eV_per_atom": -0.778, "band_gap_eV": 1.4, "least_direct_gap_eV": 1.48, "magnetic_order": "ferromagnetic", "net_spin_moment_μB_per_formula_unit": 3.0, "largest_atomic_spin_moment_μB": 2.77}, "structure": {"cell": {"a": 6.396, "c": 18.209}, "sites": [["Cr", "6c", 0, 0, 0.1664], ["Br", "18f", -0.0176, 0.3169, 0.087]], "relaxed_in": "rVV10", "starting_structure": "a measured one from the Crystallography Open Database", "before_relaxation": {"space_group": "R-3", "cell": {"a": 6.26, "c": 18.2}, "sites": [["Cr", "6c", 0, 0, 0.1667], ["Br", "18f", 0, 0.3333, 0.0887]]}}, "measured": ["Measured at an unlisted temperature: a = 6.260 Å and c = 18.200 Å (Kongelige Norske Videnskapers Selskab, Forhandlinger 5, 42, 1932; COD 1010151). Cells that old were often given in kX units, and so may be 0.2% too short. The relaxed volume is 4.4% larger. In the measured cell, the relaxed fractional coordinates put every atom within 0.12 Å of its measured place."], "notes_on_the_results": {"notes": ["Relaxed CrBr₃: space group R-3, 8 atoms in the primitive cell, 26.88 Å³ per atom, 4.51 g/cm³", "Neighbours: Cr has 6 Br (3 at 2.53 and 3 at 2.54 Å) [CrBr₆ octahedron, angles 87 to 93°]. Br has 2 Cr at 2.53 and 2.54 Å (93° apart). The shortest Cr–Cr distance is 3.69 Å.", "The strongest bonds, judged by their lengths, form layers, and the shortest contact between those is Br–Br at 3.79 Å.", "DFT ends in this structure both from the starting structure and from a learned potential's guess.", "Formation energy: −0.778 eV per atom, from antiferromagnetic bcc Cr (space group Im-3m) and solid Br₂ (space group Cmce).", "Magnetism: undecided, since the lowest states are too close to rank with confidence. One has opposed spins and no net moment, and the results here are for another, which is ferromagnetic, with a net moment of 3.00 μB per formula unit (μ₀M = 0.325 T). The moments within atomic spheres, whose radii are about 0.4 of each atom's shortest bond and so grow with it, are Cr 2.77 μB.", "This is the lowest state found from ten collinear starts. On the structure relaxed from parallel spins, rougher runs with fewer k-points give the states these energies in meV per Cr, by the share of Cr–Cr pairs that are opposed: parallel, 0; none at 3.69 Å, all at 6.06 Å and all at 7.11 Å, +1.8; 1/3 at 3.69 Å, none at 6.06 Å and 4/9 at 7.11 Å, +4.0; 1/3 at 3.69 Å, none at 6.06 Å and 1/3 at 7.11 Å, +4.0; all at 3.69 Å, all at 6.06 Å and 1/3 at 7.11 Å, +9.0. With each relaxed and with the full k-points, the best other state lies 1.8 meV per Cr higher. The gap depends on the order: in rVV10 and on the same k-points, the other state, with opposed spins and no net moment, has a gap that is 0.18 eV wider. The list leaves out further states, from +4.1 up.", "Band gap (rVV10): 1.40 eV, indirect, from the zone-boundary point k = (0.5, 0, 0.5) to a point near k = (0.2, 0.28, 0.98). Both edges belong to the majority spin. The least direct gap within one spin is 1.48 eV, at a point near k = (0.33, 0.13, 0.93). Here k is in the reciprocal axes of the conventional cell."]}, "run_times": {"this_calculation": ["VASP, rVV10 single point, 6 runs (8 atoms, light settings): from 19 s (25 k-points) to 36 s (25 k-points, spin-polarised) on 16 vCPUs, summing to 3.2 min.", "VASP, rVV10 single point, 7 runs (spin-polarised, light settings): from 55 s (16 atoms, 16 k-points) to 5.5 min (32 atoms, 8 k-points) on 32 vCPUs, summing to 14 min.", "The learned potential PET-OMat, finite-difference Hessian to precondition DFT's relaxation, 7 runs: from 9 s (8 atoms) to 12 s (32 atoms) on 4 vCPUs, summing to 69 s.", "VASP, rVV10 relaxation, 5 runs (8 atoms, spin-polarised): from 95 s (16 k-points, 4 steps) to 6.5 min (25 k-points, 8 steps) on 16 vCPUs, summing to 22 min.", "VASP, rVV10 relaxation, 2 runs (spin-polarised, 3 steps): 7.0 min (16 atoms, 64 k-points) and 45 min (32 atoms, 32 k-points) on 32 vCPUs (AMD EPYC).", "VASP, rVV10 single point with band energies, 2 runs (8 atoms, 128 k-points, spin-polarised): 3.0 min (bands at 64 k-points) and 4.8 min (bands at 147 k-points) on 16 vCPUs (AMD EPYC).", "Together these used 44 vCPU-hours."]}}